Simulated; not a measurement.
{"step": "Si3H8* → SiH3SiHSiH3* + H*", "face": "tetragonal WSi₂(112)", "about": "Part of a network of reactions for the thermal atomic layer deposition of WSi2 on itself. The slab was cut from the crystal at rev-vdW-DF2's lattice (a = 3.226, c = 7.858 Å), and is 8.4 Å thick, with its lowest 57% of atoms held and Si outermost. In rev-vdW-DF2 it had the lowest surface energy of 19 endings of 9 low-index faces that aren't polar, each in its smallest cell, at chemical potentials midway between those of the film's equilibria with its two neighbouring solids. In rev-vdW-DF2's tests of this slab with Cl, CO and an adatom, a finer k-mesh than the energies' moved an energy of adsorption by up to 0.005 eV (0.3%), a wider cell (where the site was the same) by 0.04 eV (2.4%), and more held layers by 0.09 eV (5.5%), where the percentages are of those energies' mean size. Its outer atoms shift off their symmetric places, in patterns that lie within 0.02 eV a cell of one another. The film is taken to be this form of the crystal, though it may grow in another, or be amorphous.", "method": "Plane-wave PAW DFT in our DFT code. rev-vdW-DF2 made the structures and vibrations, from starts that learned potentials proposed, and r²SCAN+rVV10, optB88-vdW and RPBE are single points on those structures. optB88-vdW is close kin to rev-vdW-DF2, so their agreement shows little, and RPBE has no dispersion, so it binds large fragments too weakly. A star marks what is adsorbed. Each fragment is alone in its cell on a clean face, where a film that grows is crowded and rough. Energies are electronic, with no zero-point energy unless they say so. The slab is W24Si60, with its lowest 48 atoms held, in a cell of 1.24 nm² by 27.5 Å, with a dipole correction. Its k-mesh is 2×2 shifted for structures and 3×3 for energies, which are extrapolated from a Gaussian smearing of 0.2 eV. Each energy had a search for lower electronic states. rev-vdW-DF2's also tested for a magnet, and the other methods have spin only where it found one. Wavenumbers are with the slab held still, so by the reduced mass the stretch of a bond to one of its atoms is too low, by up to about half where that atom is much the lighter. Reactants and products are each at their lowest found, and apart, from runs that aren't among those timed here. For a metal complex that any cycle doses, a whole silane, H2, O2, O3 and N2O, that is only among the forms in which it lands from the gas. Free molecules and solids were relaxed in rev-vdW-DF2 too, in cells and meshes of their own, and each method has one cutoff for them and the slab. Atoms count as bonded within 1.22 times the sum of their covalent radii plus 0.1 Å, and hollows of different stacking aren't told apart.", "search": "The learned potential PET-MAD began 18 scans and 40 guesses with the bonds half made, and refined the lowest, which it also tried at 24 other places. Another learned potential climbed from 32 copies of the lowest tops. DFT tried 4 of the lowest paths, and a lower one may exist. Moves between sites and conformers are taken to be faster than the step. One calculator jumped between all these structures, which is the likely cause of any warning on its trajectory's energy.", "known_errors": ["Against 15 barriers of small molecules on Ru, Rh, Ir and NiAl, derived from measurements (three are those of functionals that match molecular beams, one of them RPBE), the mean absolute error was 0.41 eV (46% of the mean size) in rev-vdW-DF2, 0.50 (55%) in r²SCAN+rVV10, 0.35 (39%) in optB88-vdW and 0.16 (18%) in RPBE. On average rev-vdW-DF2 put the 7 from the gas 0.56 eV (77%) too low, the 5 splittings on the surface 0.29 eV (31%) too low and the 3 recombinations 0.28 eV (22%) too high. In rev-vdW-DF2, 29 differences between them of over 0.2 eV (0.87 on average) were 58% off, and 86% had the right sign. So rev-vdW-DF2 missed our pass mark (0.2 eV and 25%, with differences under 50% off and 85% right in sign). RPBE met it. Trends between faces are barely tested. No measured case had a halogen, a precursor or a large ligand, or was on Mo or a silicide.", "A random 162 steps were searched again on PET-MAD alone, about three times as hard and from another seed. In rev-vdW-DF2 its top was over 0.1 eV lower (about 14% of a typical barrier) in 24, and that much higher in 11. Only 10 of the lower ones were converged saddles that lead to the products, and those were at most 0.5 eV lower.", "As a test of the program alone, VASP made r²SCAN+rVV10 single points on the same structures for 1099 steps of smaller fragments without spin. Its barriers differed from our DFT code's by a mean 0.004 eV (0.6% of their mean size), and by at most 0.03."], "outcome": "The top is a saddle that was converged on DFT's forces, with a negative curvature along its mode. DFT relaxations from its two sides gave the structures before and after it. Those could stop at 0.05 eV/Å, so either may be a shelf and no true minimum.", "top_above_the_reactants_eV": {"rev-vdW-DF2": 0.31, "r²SCAN+rVV10": 0.32, "optB88-vdW": 0.39, "RPBE": 0.42, "range": "0.11 eV, 31% of their mean size (0.08 eV without RPBE)"}, "top_above_the_free_molecule_eV": {"rev-vdW-DF2": -0.23, "r²SCAN+rVV10": -0.2, "optB88-vdW": -0.24, "RPBE": 0.7, "range": "0.94 eV, 274% of their mean size (0.04 eV without RPBE)", "signs": "differ, but only by RPBE's"}, "reaction_energy_eV": {"rev-vdW-DF2": -1.32, "r²SCAN+rVV10": -1.5, "optB88-vdW": -1.3, "RPBE": -1.31, "range": "0.20 eV, 15% of their mean size (0.20 eV without RPBE)", "signs": "agree"}, "rates": {"about": "By transition-state theory, at kT/h over the highest in free energy of the top and the two sides, with no tunnelling, diffusion or count of equivalent paths. Where two fragments meet, a constant is per site, and is to be multiplied by both coverages. The adsorbate's atoms vibrate harmonically on a rigid slab, with imaginary modes and those under 50 cm⁻¹ raised to that, which understates the entropy of what is loosely bound.", "°C": [200, 300, 400], "forward": {"rev-vdW-DF2_zero_point_change_to_the_top_eV": -0.07, "rev-vdW-DF2_prefactor_over_the_top_at_300_°C_per_s": "1.0e+12", "log10_rate_constant_per_s": {"rev-vdW-DF2": [9.5, 9.9, 10.3], "r²SCAN+rVV10": [9.4, 9.8, 10.2], "optB88-vdW": [8.6, 9.2, 9.6], "RPBE": [8.3, 8.9, 9.4], "range": [1.2, 1.0, 0.9], "range_without_RPBE": [0.9, 0.7, 0.7]}}, "backward": {"rev-vdW-DF2_zero_point_change_to_the_top_eV": -0.07, "rev-vdW-DF2_prefactor_over_the_top_at_300_°C_per_s": "4.1e+12", "log10_rate_constant_per_s": {"rev-vdW-DF2": [-4.1, -1.1, 0.9], "r²SCAN+rVV10": [-6.0, -2.8, -0.4], "optB88-vdW": [-4.7, -1.7, 0.5], "RPBE": [-5.2, -2.1, 0.2], "range": [1.9, 1.7, 1.3], "range_without_RPBE": [1.9, 1.7, 1.3]}}, "from_the_gas": {"about": "Of an ideal gas that is trapped at every collision, and then either leaves or takes this step, on 15 sites a nm².", "collisions_per_site_and_s_at_10_Pa": [8400.0, 7600.0, 7000.0], "log10_chance_per_collision": {"rev-vdW-DF2": [-1.7, -2.1, -2.3], "r²SCAN+rVV10": [-2.0, -2.3, -2.5], "optB88-vdW": [-1.6, -2.0, -2.2], "RPBE": [-11.6, -10.3, -9.3], "range": [10.0, 8.3, 7.1], "range_without_RPBE": [0.4, 0.3, 0.3]}}}, "in_rev-vdW-DF2": {"apart": {"Si3H8*": "no bond to the slab", "H*": "H to 1 Si", "SiH3SiHSiH3*": "Si to 1 Si"}, "along_the_path": {"before": {"eV_against_the_top_on_the_structures_mesh": -0.31, "parting_Si5–H6_Å": 1.5, "bonded": "no bond to the slab"}, "top": {"eV_against_the_top_on_the_structures_mesh": 0.0, "parting_Si5–H6_Å": 1.63, "bonded": "Si to 1 Si"}, "after": {"eV_against_the_top_on_the_structures_mesh": -0.96, "parting_Si5–H6_Å": 3.46, "bonded": "Si to 1 Si; H to 1 Si"}}, "at_the_top": {"bonds_to_the_slab_Å": {"Si5–Si(s)": [2.64]}, "own_bonds_Å": {"Si1–H2": 1.5, "Si1–H3": 1.5, "Si1–H4": 1.5, "Si1–Si5": 2.35, "Si5–H6": 1.63, "Si5–H7": 1.51, "Si5–Si8": 2.37, "Si8–H9": 1.5, "Si8–H10": 1.5, "Si8–H11": 1.5}, "bader_charge_e": -0.11, "bader_charges_e": {"Si1": 1.97, "Si5": 0.99, "Si8": 1.95}, "work_function_eV": {"clean": 4.63, "with_it": 4.52}, "largest_move_of_a_slab_atom_Å": 0.33, "wavenumbers_cm-1": "178i 37 44 52 84 98 113 131 192 350 400 407 433 451 479 534 626 659 806 818 840 892 903 905 909 1115 2062 2107 2128 2130 2140 2142 2149", "structure_Å": "Si1 0.00 0.00 3.14; H2 1.45 0.08 2.80; H3 -0.71 1.15 2.51; H4 -0.14 0.11 4.63; Si5 -0.89 -2.08 2.47; H6 -1.82 -1.70 1.19; H7 -2.03 -2.51 3.36; Si8 0.82 -3.63 3.00; H9 0.38 -5.03 2.69; H10 2.06 -3.30 2.21; H11 1.14 -3.55 4.46; Si(s) -0.32 -2.85 0.01"}}, "notes": ["Si3H8* is taken as it lands from the gas, with no full bond from its Si to the slab. A form with one may be much lower, and may be the one in which it lands on another face.", "In RPBE the reactant lies above the free molecule at this structure, so that method's rates here mean little."], "run_times": ["a search for a fragment's poses with the learned potential PET-MAD (95 atoms): 637 s on 16 vCPUs (AMD EPYC).", "a search for a step's saddles with the learned potential PET-MAD (95 atoms): 1,570 s on 16 vCPUs (AMD EPYC).", "rev-vdW-DF2 search for a saddle and its ends in our DFT code, with the learned potential PET-MAD choosing the steps, 2 runs (95 atoms): 555 to 847 s each on 16 vCPUs (AMD EPYC).", "rev-vdW-DF2 relaxation of a slab in our DFT code (84 atoms): 26 s on 16 vCPUs (AMD EPYC).", "rev-vdW-DF2 single point on a slab in our DFT code, with a search for lower electronic states, 3 runs (84 to 95 atoms): 15 to 298 s each on 16 vCPUs (AMD EPYC).", "r²SCAN+rVV10 single point on a slab in our DFT code, with a search for lower electronic states, 2 runs (84 to 95 atoms): 90 to 121 s each on 16 vCPUs (AMD EPYC).", "optB88-vdW single point on a slab in our DFT code, with a search for lower electronic states, 2 runs (84 to 95 atoms): 30 to 43 s each on 16 vCPUs (AMD EPYC).", "RPBE single point on a slab in our DFT code, with a search for lower electronic states, 2 runs (84 to 95 atoms): 36 to 39 s each on 16 vCPUs (AMD EPYC, Intel Xeon).", "searches for saddles and their ends with a learned potential, and not DFT (95 atoms): 24 s on one shared H100.", "rev-vdW-DF2 force constants of an adsorbate by finite differences in our DFT code, 2 runs (95 atoms): 540 to 549 s each on 16 vCPUs (AMD EPYC)."]}